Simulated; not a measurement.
{"guest": "S", "face": "CoSi₂(110)", "about": "S on the face and between the atoms under it. That bears on whether it gathers at the face of a growing film of CoSi2, or is buried in it. The face was cut from the crystal with a = 5.35 Å, with Co and Si outermost.", "coverage": "1 S atom in the cell, or 1.2 on each nm²", "method": "Plane-wave PAW DFT in VASP 6.6.1, with its usual datasets at 450 eV. rev-vdW-DF2 made the structures, from the proposals of the learned potential PET-MAD. RPBE, BEEF-vdW and r²SCAN+rVV10 are single points on those, with all lengths scaled to each one's own lattice. The face is an ideal one, in a small cell with no other defect, and energies are electronic unless they say otherwise. The slab is Co24Si48, 9.5 Å thick with its lowest 24 atoms held, in a cell of 0.81 nm² by 23 Å. Its k-mesh is 2×2 shifted for structures and 4×4 shifted for energies, which are extrapolated from a Gaussian smearing of 0.2 eV, and have a dipole correction. The slab's runs have no spin, and each state was tested for a magnet from one start in rev-vdW-DF2. Against rev-vdW-DF2's, lengths are +0.7% in RPBE, +0.2% in BEEF-vdW, -0.7% in r²SCAN+rVV10. A depth is measured from the surface that a ball of radius 4 Å traces as it rolls over the film's nuclei. An atom is on the face where that is negative, shallow down to 2.15 Å, and deep from there to 4.3 Å.", "search": "PET-MAD relaxed 121 starts of the atom, on the face and under it, and found 16 minima that leave the other atoms on their sites. DFT relaxed the lowest few of each zone, and also started in up to three shallow holes where PET-MAD has no minimum. A zone's state is the lowest that ended there. Any structure in which whole planes of the film had slid was set aside, even if lower, since these values are for the unfaulted film. PET-MAD then tried 96 bands between near minima, and 48 pushes of the atom. A top is the highest saddle that DFT converged on the lowest route that was found between two states, and was followed down on both sides. A route may begin at any site on the face whose depth is less than −0.8 Å, since moves along the face are taken to be easier. A lower state or route may exist, and a hop this near the face needn't have the bulk's barrier. Last, as a test, each buried state with a film atom over 0.6 Å off its clean site was shaken at random, by about 0.08 Å an atom, and relaxed again. One such shake can miss an unstable state.", "known_errors": ["Our check against measurements, mostly quoted ones, had only lone atoms in pure metals, with no halogen and only two on a lattice site. It added the interstitials' zero-point energies. For the deepest H's energy against the enthalpy of solution in the bulk, in 14 cases (H), rev-vdW-DF2 was off by a mean 0.11 eV (24% of their mean size), and by 21% in the changes between them, which met our mark. The first figure is 42% in RPBE, 52% in BEEF-vdW and 23% in r²SCAN+rVV10. For the face's state against the deepest, beside the enthalpy of segregation, in 15 cases (C, S, Si and H), rev-vdW-DF2 was off by a mean 0.29 eV (23% of their mean size), and by 56% in the changes between them, which missed our mark. The first figure is 25% in RPBE, 25% in BEEF-vdW and 30% in r²SCAN+rVV10. Those on a lattice site were off by 0.70 eV (50%) and 0.75 eV (79%), against measurements that we had marked beforehand as weak.", "For the barriers against measured ones, most of which are of diffusion in the bulk and were set beside the inner hop's, in 15 cases (C, H, N and O), rev-vdW-DF2 was off by a mean 0.24 eV (18% of their mean size), and by 34% in the changes between them, which missed our mark. The first figure is 17% in RPBE, 19% in BEEF-vdW and 19% in r²SCAN+rVV10.", "In random samples, the differences between a case's states and tops moved by a mean 0.01 eV (1% of their mean size) and at most 0.10 eV, in 174 cases, with two more k-points each way in rev-vdW-DF2. Lone atoms' formation energies then moved by a mean 0.01 eV (1% of their mean size) and at most 0.14 eV, in 171 cases. The Bader charges' grid wasn't tested.", "Our DFT code, a second code with its own datasets, differed on the energies between states and tops by a mean 0.02 eV (1% of their mean size) and at most 0.14 eV, in 122 cases, and in r²SCAN+rVV10 by a mean 0.02 eV (1% of their mean size) and at most 0.15 eV, in 122 cases. It didn't repeat the formation energies.", "On lattice sites, a larger slab moved those differences in rev-vdW-DF2 by a mean 0.11 eV (13% of their mean size) and at most 0.53 eV, in 18 cases, and the formation energies by a mean 0.09 eV (5% of their mean size) and at most 0.59 eV, in 20 cases.", "Between the atoms, a larger slab moved those differences in rev-vdW-DF2 by a mean 0.08 eV (4% of their mean size) and at most 0.37 eV, in 9 cases, and the formation energies by a mean 0.05 eV (4% of their mean size) and at most 0.20 eV, in 9 cases.", "With three times the starts, on the same potential, 1 of 119 states and 1 of 15 tops were new or over 0.05 eV lower."], "states": {"on the face": {"formation_energy_eV": {"from": "H2S less H2, in the gas", "rev-vdW-DF2": -1.34, "RPBE": -0.86, "BEEF-vdW": -1.16, "r²SCAN+rVV10": -1.34, "range": "0.48 eV, 41% of their mean size", "signs": "agree"}, "in_rev-vdW-DF2": {"depth_Å": -1.89, "height_over_the_clean_face's_outermost_atoms_Å": 1.48, "nearest_neighbours_Å": {"Co": [2.22], "Si": [2.34, 2.36]}, "bader_charge_e": -0.86, "largest_move_of_a_film_atom_Å": 0.14, "strain_energy_of_the_film_without_its_guests_on_the_structures_mesh_eV": 0.17, "wavenumbers_cm-1": "137 168 313", "it_and_its_neighbours_Å": "S 0.00 0.00 1.48; Co -0.92 -1.34 -0.02; Si -1.61 0.92 0.06; Si 1.44 -1.22 0.06"}}, "shallow": {"formation_energy_eV": {"from": "H2S less H2, in the gas", "rev-vdW-DF2": 2.82, "RPBE": 3.42, "BEEF-vdW": 3.04, "r²SCAN+rVV10": 3.43, "range": "0.61 eV, 19% of their mean size", "signs": "agree"}, "energy_over_that_on_the_face_eV": {"rev-vdW-DF2": 4.17, "RPBE": 4.28, "BEEF-vdW": 4.2, "r²SCAN+rVV10": 4.77, "range": "0.60 eV, 14% of their mean size", "signs": "agree"}, "in_rev-vdW-DF2": {"depth_Å": 1.62, "height_over_the_clean_face's_outermost_atoms_Å": -1.69, "nearest_neighbours_Å": {"Co": [2.15, 2.16, 2.31], "Si": [2.17, 2.47, 2.53, 2.55, 2.62]}, "bader_charge_e": -0.97, "largest_move_of_a_film_atom_Å": 0.6, "strain_energy_of_the_film_without_its_guests_on_the_structures_mesh_eV": 1.95, "wavenumbers_cm-1": "238 348 362", "it_and_its_neighbours_Å": "S 0.00 0.00 -1.69; Co -1.34 0.45 -0.07; Co 1.58 1.46 -1.89; Si -0.87 1.98 -1.78; Co -1.26 0.41 -3.58; Si -2.34 -0.79 -1.79; Si 1.08 0.39 -3.95; Si 1.20 0.55 0.50; Si 2.51 -0.73 -1.77"}}, "deep": {"formation_energy_eV": {"from": "H2S less H2, in the gas", "rev-vdW-DF2": 3.26, "RPBE": 3.75, "BEEF-vdW": 3.42, "r²SCAN+rVV10": 3.84, "range": "0.58 eV, 16% of their mean size", "signs": "agree"}, "energy_over_that_on_the_face_eV": {"rev-vdW-DF2": 4.6, "RPBE": 4.6, "BEEF-vdW": 4.57, "r²SCAN+rVV10": 5.18, "range": "0.61 eV, 13% of their mean size", "signs": "agree"}, "in_rev-vdW-DF2": {"depth_Å": 3.46, "height_over_the_clean_face's_outermost_atoms_Å": -3.89, "nearest_neighbours_Å": {"Si": [2.09, 2.3, 2.37], "Co": [2.12, 2.33, 2.4]}, "bader_charge_e": -1.18, "largest_move_of_a_film_atom_Å": 1.24, "strain_energy_of_the_film_without_its_guests_on_the_structures_mesh_eV": 3.19, "wavenumbers_cm-1": "259 266 447", "it_and_its_neighbours_Å": "S 0.00 0.00 -3.89; Si -1.68 -0.63 -2.81; Co -0.33 0.99 -5.74; Si 0.47 2.24 -3.72; Co -0.39 0.95 -1.79; Si 0.48 -1.32 -5.80; Co -0.40 -2.35 -3.63"}}}, "doubts": ["Some of these results are doubtful; see the notes after them."], "notes_on_the_results": {"doubts": ["The shallow state isn't the lowest that was found. A structure with one of the film's atoms moved by over 1.5 Å lies 2.73 eV lower, in rev-vdW-DF2 on the structures' mesh, and such structures weren't sought for themselves.", "The deep state has one of the film's atoms 1.2 Å off its site, so its energy includes that rearrangement."]}, "run_times": ["rev-vdW-DF2 single points on a crystal at several volumes in VASP (3 atoms): 390 s on 16 vCPUs (AMD EPYC).", "RPBE single points on a crystal at several volumes in VASP (3 atoms): 37 s on 16 vCPUs (AMD EPYC).", "BEEF-vdW single points on a crystal at several volumes in VASP (3 atoms): 445 s on 16 vCPUs (AMD EPYC).", "r²SCAN+rVV10 single points on a crystal at several volumes in VASP (3 atoms): 148 s on 16 vCPUs (AMD EPYC).", "a search with the learned potential PET-MAD, 6 runs (72 to 73 atoms): 52 to 8,471 s each on 16 vCPUs (AMD EPYC, Intel Xeon).", "rev-vdW-DF2 relaxation of a slab in VASP, with the learned potential PET-MAD choosing the steps, 19 runs (72 to 73 atoms): 219 to 2,403 s each on 16 vCPUs (AMD EPYC, Intel Xeon).", "rev-vdW-DF2 single point on a slab in VASP, with Bader's charges by critic2, 7 runs (72 to 73 atoms): 504 to 881 s each on 16 vCPUs (AMD EPYC).", "RPBE, BEEF-vdW and r²SCAN+rVV10 single points on a slab in VASP, 6 runs (72 to 73 atoms): 1,575 to 7,845 s each on 16 vCPUs (AMD EPYC, Intel Xeon).", "rev-vdW-DF2 test for spin in VASP (72 atoms): 1,066 s on 16 vCPUs (AMD EPYC).", "rev-vdW-DF2 test for spin, force constants of a guest, and single point without it in VASP, 5 runs (73 atoms): 871 to 1,578 s each on 16 vCPUs (AMD EPYC, Intel Xeon).", "rev-vdW-DF2 search for a saddle in VASP, with the learned potential PET-MAD choosing the steps, 8 runs (73 atoms): 510 to 1,386 s each on 16 vCPUs (AMD EPYC, Intel Xeon).", "rev-vdW-DF2 band between two minima in VASP, with the learned potential PET-MAD choosing the steps, 3 runs (73 atoms): 804 to 4,858 s each on 32 vCPUs (AMD EPYC, Intel Xeon).", "rev-vdW-DF2 relaxations from a saddle's two sides in VASP, with the learned potential PET-MAD choosing the steps, 3 runs (73 atoms): 1,350 to 2,822 s each on 16 vCPUs (AMD EPYC, Intel Xeon).", "rev-vdW-DF2 relaxation of a molecule, and its single points in four functionals, in VASP, 2 runs (2 to 3 atoms): 132 to 206 s each on 16 vCPUs (AMD EPYC)."]}